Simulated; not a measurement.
{"material": "amorphous Si₅₃Al₂₄B₁₈Zr₅ oxynitride with 22% N", "nominal_atomic_percent": {"Al": 9.19, "B": 6.89, "N": 13.58, "O": 48.14, "Si": 20.29, "Zr": 1.91}, "how_its_cells_were_made": "The learned potential PET-MAD-S 1.6 cooled 6 melts of about 101 atoms (starting temperature 4000 to 4300 K) at 110 to 120 K/ps, with its pressure corrected to DFT's, to 45% of their starting temperature, and then to 300 K in a few ps. VASP, in r²SCAN+rVV10 without spin, then relaxed each glass's atoms and volume at 0 K. Springs kept the hot anions from pairing. So fast a quench leaves more disorder than a real glass has, and the composition may really crystallise or unmix.", "caution": "Some of these results are doubtful; see the notes after them.", "cell": "Number 3 of 6. One cell's values scatter about the glass's.", "atoms_in_the_cell": {"Al": 10, "B": 7, "N": 13, "O": 48, "Si": 19, "Zr": 2}, "structure": {"method": "A learned potential's quench, last relaxed in r²SCAN+rVV10 by our DFT code.", "cubic_cell_side_angstrom": 10.612, "positions_angstrom": {"Al": [[4.34, 9.7, 5.81], [8.73, 8.79, 0.38], [3.43, 8.08, 2.22], [3.56, 10.61, 3.04], [6.27, 1.58, 7.51], [7.6, 4.44, 6.04], [6.47, 9.11, 2.07], [7.94, 7.22, 8.0], [10.55, 5.15, 7.44], [9.66, 8.65, 5.63]], "B": [[1.02, 5.38, 10.42], [4.24, 9.94, 8.02], [10.34, 2.23, 8.42], [6.32, 3.99, 3.37], [5.48, 6.15, 2.94], [7.79, 7.32, 5.66], [1.31, 9.33, 3.53]], "N": [[1.06, 8.67, 8.89], [8.01, 8.5, 6.55], [5.43, 10.39, 7.21], [6.96, 6.25, 6.25], [8.98, 2.07, 4.8], [8.34, 8.87, 2.26], [7.82, 0.57, 7.27], [10.41, 4.49, 3.54], [10.45, 1.95, 9.83], [3.09, 9.85, 7.18], [0.04, 4.59, 0.58], [2.6, 9.05, 3.58], [8.74, 7.34, 4.59]], "O": [[6.55, 8.42, 8.43], [4.27, 6.51, 2.13], [0.63, 8.96, 6.21], [1.59, 4.84, 7.08], [5.88, 4.81, 2.36], [9.04, 10.43, 0.02], [4.35, 1.01, 1.85], [3.55, 2.73, 5.06], [1.05, 6.21, 2.41], [2.59, 8.33, 0.73], [0.43, 5.98, 9.3], [5.94, 2.35, 5.98], [4.77, 9.21, 2.42], [0.95, 2.85, 5.1], [4.21, 5.65, 6.57], [9.46, 4.41, 6.06], [9.28, 10.34, 5.21], [7.76, 5.83, 8.98], [8.89, 6.2, 1.99], [4.63, 0.39, 4.55], [10.01, 1.36, 1.86], [4.39, 9.48, 9.32], [6.61, 8.89, 0.3], [4.99, 6.94, 10.03], [1.08, 10.45, 0.45], [9.83, 6.82, 7.53], [0.08, 9.54, 3.33], [10.26, 1.55, 7.27], [5.72, 2.6, 3.4], [5.84, 4.29, 9.81], [2.11, 5.94, 4.82], [5.09, 5.93, 4.26], [5.04, 8.13, 5.61], [8.25, 3.59, 10.2], [8.85, 8.05, 9.34], [6.34, 2.27, 0.79], [3.92, 3.34, 0.3], [10.18, 3.7, 8.48], [5.38, 1.87, 8.97], [10.55, 8.01, 0.32], [2.32, 5.52, 0.01], [2.23, 1.14, 3.43], [6.9, 0.36, 2.57], [7.19, 4.26, 4.32], [2.37, 3.89, 3.13], [6.55, 7.19, 2.77], [2.4, 7.31, 7.06], [7.28, 3.59, 7.64]], "Si": [[5.55, 8.42, 9.76], [2.22, 2.57, 4.12], [1.31, 8.91, 10.59], [1.45, 5.14, 3.6], [9.06, 1.05, 6.19], [5.3, 6.54, 5.73], [5.82, 1.48, 2.07], [10.4, 7.52, 9.1], [7.0, 9.67, 7.3], [10.25, 5.35, 2.08], [8.23, 7.33, 2.99], [7.31, 4.35, 9.09], [4.94, 1.99, 4.85], [10.03, 3.4, 4.8], [10.31, 0.7, 0.37], [5.27, 2.77, 10.26], [2.59, 5.88, 6.4], [9.85, 3.52, 10.16], [1.78, 8.78, 7.33]], "Zr": [[4.23, 5.36, 0.4], [9.04, 0.27, 3.19]]}}, "density": {"method": "The volume that VASP's r²SCAN+rVV10 gave after the learned potential's quench.", "known_error": "It was 4% from the measured density (root mean square) in 45 oxide glasses and dense films.", "g_per_cm3": 2.79}, "thermal_conductivity": {"method": "Calculated by the harmonic theory of Allen and Feldman, in r²SCAN+rVV10 without spin, by our plane-wave PAW DFT code. That relaxed the cell's atoms again at its volume, to 0.003 eV/Å, and found its force constants by perturbation theory, at 500 eV and Γ. They were interpolated to 4×4×4 wavevectors, with the long-ranged forces of the Born charges. A mode's diffusivity sums its couplings to the others by the heat flux, and we gave that sum's delta function a Gaussian's standard deviation of 1.7 meV, which is four spacings of the lower half of the modes. The modes have Bose–Einstein statistics, and the structure is frozen at every temperature. Anharmonicity, the long free paths of sound waves, any electrons' heat and a film's interfaces are left out.", "known_error": "It usually reads low, and it failed its check on films. For about 55 bulk oxide glasses at room temperature, it gave a median 0.8 of the measured value, and 0.65 to 1.1 for eight in ten. About a quarter of those were measured as diffusivities, which we multiplied by our own heat capacities. For 19 oxide and nitride films the median was 0.8 too, but that range was 0.5 to 1.6, and it predicted the changes between one laboratory's films no better than assuming none. In–Zn and In–Ga–Zn oxides read 0.45 to 0.75, and no oxide of Hf or Zr could be checked. Other temperatures are nearly unchecked, and the cold values can be much lower still, as Si₃N₄'s was at 100 K.", "at_300_k_w_per_m_k": 0.958, "along_x_y_and_z_at_300_k_w_per_m_k": [0.976, 1.01, 0.889], "by_temperature_w_per_m_k": {"100 K": 0.425, "150 K": 0.623, "200 K": 0.768, "250 K": 0.876, "300 K": 0.958, "400 K": 1.07, "500 K": 1.14, "600 K": 1.18}}, "dielectric_response": {"method": "Perturbation theory in r²SCAN+rVV10 by our DFT code, on a shifted 2×2×2 mesh, with the ions' part from the harmonic modes at Γ. One soft mode can dominate that part in a cell.", "known_error": "These weren't themselves checked against measurements. In 356 oxide cells both constants were a median 2% above those of a method in VASP, whose static constant erred by about 25% against measured oxides. That one was 1.6 to 1.8 times too high for five of nine films with much La or Zr, and only 0.4 to 0.6 of the four highest measured constants, those of Nb₂O₅, SrTa₂O₆, LaLuO₃ and a bismuth borate.", "electronic_dielectric_constant": 2.84, "static_dielectric_constant": 7.62, "mean_born_charges_e": {"Al": 2.83, "B": 2.21, "N": -2.1, "O": -1.8, "Si": 3.19, "Zr": 4.6}}, "notes_on_the_results": {"caution": ["In this cell, as last relaxed in r²SCAN+rVV10 by our DFT code, boron has only two neighbours within 2 Å at 1 of 7 sites. The learned potential's fast quench often leaves such atoms, which a real glass needn't have. In r²SCAN+rVV10, cells with them typically have a harmonic mode at 1,800 to 2,100 cm⁻¹, which cells without them lack."]}, "run_times": ["r²SCAN+rVV10 relaxation, perturbation theory with a field and Allen–Feldman sums in our DFT code (99 atoms): 352 s on 16 vCPUs (AMD EPYC)."]}